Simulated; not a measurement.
{"formula": "MgGa2Te4", "space_group": "I-4", "property": "electronic permittivity and Born charges", "method": {"name": "HSE06 perturbation theory, with the ions held, on the structure from r²SCAN+rVV10", "program": "dft", "known_error": "In our tests of HSE06 on 19 crystals without moments, the electronic permittivity was typically 2% from the measured one, and at worst 35% too low."}, "notes": ["Those differ slightly, which adds to the error of any difference between the runs, and can by itself fail a check.", "The indices and the reflectance, at normal incidence, hold well below the gap and above the vibrations, and the polarisability is by Clausius and Mossotti's relation. A single permittivity is a mean over directions, and the single index and the reflectance follow from the mean electronic permittivity. The principal indices are listed lowest first, and the birefringence is their spread.", "Tensors have x along a and y in the plane of a and b, and a Born tensor is that of the atom at its site's listed position, with a row for each direction of the field. An element's sites are numbered in the structure's order.", "The structure's stability wasn't tested in HSE06.", "The values leave out spin–orbit coupling.", "The remaining notes are on the crystal's structure and ground state.", "The gap in r²SCAN+rVV10 is typically 20 to 30% too narrow, by our tests.", "With spin–orbit coupling a gap in r²SCAN+rVV10 is usually too narrow, so it needn't be nearer the real one than the gap without."], "structure": {"cell": {"a": 6.17, "c": 11.737}, "sites": [["Mg", "2a", 0, 0, 0], ["Ga", "2b", 0, 0, 0.5], ["Ga", "2c", 0, 0.5, 0.25], ["Te", "8g", 0.2274, 0.2487, 0.6369]], "relaxed_in": "r²SCAN+rVV10", "starting_structure": "a calculated one, made by putting other elements into a structure from the Materials Project or the Crystallography Open Database and relaxing it with the learned potential PET-OMat"}, "values": {"electronic_permittivity": 7.44, "refractive_index": 2.73, "principal_refractive_indices": [2.705, 2.705, 2.77], "birefringence": 0.065, "reflectance_below_the_gap": 0.215, "electronic_polarisability_Å3_per_formula_unit": 36.4, "electronic_permittivity_tensor": [[7.32, 0, 0], [0, 7.32, 0], [0, 0, 7.67]], "born_charges_e": [{"site": "Mg", "mean": 2.04, "tensor": [[2.15, -0.39, 0], [0.39, 2.15, 0], [0, 0, 1.81]]}, {"site": "Ga1", "mean": 2.54, "tensor": [[2.42, 0.6, 0], [-0.6, 2.42, 0], [0, 0, 2.79]]}, {"site": "Ga2", "mean": 2.54, "tensor": [[2.47, -0.45, 0], [0.45, 2.47, 0], [0, 0, 2.68]]}, {"site": "Te", "mean": -1.78, "tensor": [[-1.97, -0.25, -0.41], [-0.37, -1.55, 0.4], [-0.39, 0.39, -1.82]]}]}, "ground_state": {"method": "r²SCAN+rVV10", "program": "dft", "energy_above_hull_meV_per_atom": 0, "magnetic_order": "none"}, "notes_on_the_results": {"notes": ["The field's first k-mesh was too coarse, so HSE06's response is from a finer one."]}, "run_times": {"this_property": ["HSE06 single point (7 atoms, 16 k-points): 7 s on 16 vCPUs (AMD EPYC).", "HSE06 DFPT permittivity and Born charges with their ground state (7 atoms, 16 k-points): 4.3 min on 16 vCPUs (Intel Xeon).", "r²SCAN DFPT permittivity and Born charges with their ground state (7 atoms, 16 k-points): 46 s on 4 vCPUs (AMD EPYC).", "r²SCAN DFPT permittivity and Born charges with their ground state (7 atoms, 75 k-points, further k-points of its own for the field's response): 35 s on 4 vCPUs (AMD EPYC 9R45).", "HSE06 DFPT permittivity and Born charges with their ground state (7 atoms, 75 k-points, further k-points of its own for the field's response): 2.1 min on 32 vCPUs (Intel Xeon).", "Together these used 2.4 vCPU-hours."]}}